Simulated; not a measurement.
{"material": "amorphous SiO₂/largely crystalline HfO₂ with an oxide layer of 75% U and 25% Te", "family": "dipole layers between amorphous silica and largely crystalline hafnia", "design": {"dopant": "Te", "codopant": "U", "share": 75}, "added_cations_1e14_per_cm2": {"Te": 1.81, "U": 5.44}, "method": "Learned potentials made this structure. NEP89 quenched the two films, and PET-MAD relaxed them, and then, with every mass set to 25 u, melted the middle of the stack at 5000 K, held it at 3200 K for 4.5 ps, cooled it to 1400 K in 9 ps and then to 100 K, and relaxed it. r²SCAN at 500 eV (PAW, Γ point, dipole correction) then relaxed it for up to 12 steps, towards 0.12 eV/Å. Atoms tagged 0 stayed where the potentials put them, and those tagged 2 moved as one body. The undoped stacks' and crystalline oxides' values were calculated beforehand in the DFT code, with the same PAW files. A threshold shift is the vacuum step of a blank, which is the same stack with a layer of HfO₂, less this stack's.", "check_against_measurements": "This method missed its check: for six elements, differences between mean shifts were 0.32 V off, where 0.25 was allowed and predicting no change gives 0.44. That supports a large change's direction, and not its size. The other quantities are unchecked. No measured shift was compared for Te. No measured shift was compared for U.", "limits": "There is no silicon channel, gate metal or fixed charge, and the layer was put at the interface by hand. The potentials have no explicit long-range electrostatics. PET-MAD's energies favour large dipoles more than r²SCAN's do, so it probably exaggerates differences between layers. The slab's free faces can set its gap. The melt's height is fixed by an assumed volume for each oxide, which the added thickness mostly repeats.", "note": "This is one small glass. Its step scatters from glass to glass by 0.6 to 1.2 V, depending on the layer, so only the mean of many is a prediction. A state's shares are as the DFT code divides it among the atoms, and another division would give other shares.", "zero_of_the_shifts": "The blank only adds HfO₂ to HfO₂, which should shift nothing, yet its vacuum step lies 0.26 ± 0.05 V from that of the stack with no layer, for an unknown cause. So the zero of these shifts is unsure by about that much, and those from the blank were mostly more negative than the measured ones.", "threshold_shift_of_all_cells_V": {"mean": -0.305, "standard_error": 0.071, "cells": 121, "mean_from_the_stack_with_no_layer": -0.029}, "r2SCAN": {"vacuum_step_hafnia_less_silica_eV": -1.388, "slab_gap_eV": 1.773, "highest_filled_state_shares": {"O": 0.9, "Si": 0.02, "Hf": 0.01, "Te": 0.03, "U": 0.05}, "lowest_empty_state_shares": {"O": 0.11, "Si": 0.0, "Hf": 0.0, "Te": 0.0, "U": 0.89}, "threshold_shift_V": 0.654, "largest_force_left_eV_per_angstrom": 0.821, "dopants": {"Te": {"effective_coordination_number": 3.28, "oxygen_bond_angstrom": 1.918, "share_of_its_oxygens_on_Si": 0.43, "share_of_its_oxygens_on_Hf": 0.43}, "U": {"effective_coordination_number": 4.03, "oxygen_bond_angstrom": 1.993, "share_of_its_oxygens_on_Si": 0.08, "share_of_its_oxygens_on_Hf": 0.52}}, "Si_O_Si_bridges": 44, "oxygens_on_one_Si": 8, "O_O_bonds": 0}, "structure_from_the_learned_potentials": {"cell_angstrom": [10.5, 10.5, 31.0], "elements": "O O Si O O O O O O O Si O O O Si Si O O Si Si O O Si Si O O Si O Si Si O Si Si Si Si Si O Si Si O Si O Si O O O O O Si O O O O O O Si O O O O O O O Si O O Si O O O O O O Hf Hf Hf O O O Hf O O O O O Hf O O O Hf Hf Hf O O O Hf O O O O O Hf O O O O O O O Hf O O O O Hf O Hf O O Hf Hf O O O Hf O O O O O Hf O Hf Hf Hf Hf O Hf O O O Hf O Hf O O Te O O O O O U O U U O O O Te U O U O O O O O O O O U O O", "tags": "101000101101001011110110100000111000111111111010111100001000001000010111221122212111221111121222212112122121221211111212211122222221111211122221111111111111111111111111111111", "positions_angstrom": [[8.409, 8.951, 10.27], [10.096, 2.97, 6.377], [0.991, 9.214, 11.385], [10.276, 7.886, 8.5], [8.275, 9.634, 7.857], [0.673, 5.413, 7.619], [7.963, 4.061, 10.72], [6.567, 9.819, 5.712], [1.195, 6.204, 10.036], [7.336, 2.707, 13.161], [7.968, 6.648, 6.726], [7.961, 0.257, 12.729], [10.433, 0.871, 7.921], [6.603, 4.826, 8.718], [8.726, 7.898, 11.477], [10.237, 1.318, 6.367], [4.438, 4.972, 13.182], [10.477, 1.597, 14.296], [7.676, 1.636, 11.964], [1.471, 4.96, 11.076], [8.426, 7.992, 5.87], [3.569, 1.724, 11.24], [5.522, 6.016, 12.613], [3.906, 7.888, 8.276], [4.767, 7.45, 12.372], [9.047, 0.356, 5.742], [1.273, 0.52, 8.752], [5.052, 3.951, 6.896], [8.095, 9.594, 6.244], [8.754, 8.41, 8.809], [5.836, 5.546, 11.09], [4.023, 8.524, 11.414], [3.105, 2.607, 9.986], [2.573, 0.771, 6.213], [4.541, 2.48, 7.347], [5.128, 10.182, 6.377], [5.699, 8.236, 17.401], [0.308, 0.055, 13.97], [8.042, 9.581, 13.827], [3.525, 3.424, 14.982], [7.156, 5.339, 10.216], [2.43, 8.56, 11.706], [4.884, 1.011, 11.816], [2.706, 4.106, 10.398], [2.332, 7.4, 14.598], [2.347, 10.496, 7.648], [4.582, 5.571, 19.831], [4.578, 6.407, 8.127], [9.375, 3.381, 10.379], [0.15, 4.0, 11.134], [8.214, 6.502, 10.812], [8.988, 1.912, 11.003], [7.896, 7.128, 8.295], [5.435, 1.147, 7.059], [3.135, 2.264, 6.551], [9.962, 4.317, 7.339], [1.643, 10.15, 14.798], [4.354, 2.448, 8.954], [2.32, 7.533, 8.037], [6.473, 6.124, 6.369], [8.878, 5.3, 6.616], [1.109, 0.936, 5.532], [4.188, 8.334, 9.805], [0.96, 6.769, 8.512], [9.624, 3.639, 8.786], [4.681, 8.892, 7.262], [5.628, 5.337, 7.52], [1.77, 1.915, 9.385], [3.78, 10.468, 5.453], [0.666, 10.418, 12.405], [4.878, 1.472, 13.379], [1.032, 9.904, 9.9], [5.746, 5.709, 23.536], [7.001, 2.207, 25.118], [2.84, 5.424, 14.327], [6.025, 2.191, 21.405], [8.47, 5.711, 23.723], [5.747, 2.208, 23.536], [5.709, 0.458, 25.492], [3.656, 0.368, 19.874], [5.708, 7.464, 25.492], [7.757, 9.04, 19.988], [4.788, 3.966, 17.444], [9.994, 10.04, 19.036], [0.454, 3.96, 25.484], [9.586, 7.46, 24.011], [2.248, 1.788, 20.359], [9.75, 3.977, 21.85], [7.081, 7.366, 21.729], [5.776, 10.203, 16.568], [8.538, 7.301, 20.336], [7.004, 9.206, 25.118], [4.474, 7.382, 21.833], [3.222, 2.21, 23.732], [5.75, 9.205, 23.534], [9.584, 3.96, 24.01], [0.455, 0.459, 25.485], [3.234, 7.022, 18.059], [8.471, 9.209, 23.724], [7.389, 2.367, 19.669], [2.208, 4.068, 18.586], [4.334, 7.462, 24.022], [9.914, 5.61, 19.782], [8.151, 7.458, 25.541], [2.896, 3.96, 25.544], [4.962, 9.142, 19.873], [5.708, 3.962, 25.493], [7.195, 0.252, 17.965], [8.149, 3.96, 25.536], [1.746, 9.208, 25.118], [4.58, 3.994, 21.934], [0.454, 7.459, 25.485], [7.342, 5.73, 19.804], [7.136, 0.527, 21.377], [5.888, 5.683, 21.407], [2.403, 9.336, 20.044], [3.425, 7.696, 20.063], [0.497, 5.704, 23.528], [4.096, 0.64, 17.894], [1.748, 5.707, 25.116], [7.003, 5.71, 25.117], [1.792, 3.989, 21.595], [4.62, 0.458, 21.793], [4.137, 9.446, 15.54], [9.585, 0.46, 24.012], [3.219, 9.212, 23.732], [2.895, 0.46, 25.547], [3.22, 5.711, 23.73], [0.494, 2.208, 23.53], [8.151, 0.458, 25.539], [4.335, 0.46, 24.023], [9.939, 2.562, 19.703], [0.535, 2.181, 21.357], [8.53, 4.003, 20.169], [6.184, 9.259, 21.43], [4.336, 3.962, 24.021], [1.814, 1.964, 16.6], [3.325, 3.802, 20.336], [9.522, 1.617, 17.104], [0.496, 9.205, 23.53], [8.467, 2.209, 23.724], [1.748, 2.209, 25.116], [2.894, 7.46, 25.545], [0.575, 5.64, 21.491], [4.679, 2.363, 19.909], [0.279, 7.247, 17.648], [5.651, 2.926, 14.311], [7.807, 3.767, 15.529], [6.971, 9.718, 15.019], [9.124, 7.093, 15.134], [4.714, 9.928, 11.786], [10.347, 8.065, 11.622], [10.104, 2.86, 15.902], [9.56, 9.644, 14.423], [8.315, 5.525, 15.189], [5.193, 6.332, 17.44], [4.433, 6.111, 15.677], [9.853, 4.533, 17.196], [7.096, 3.964, 21.625], [2.436, 8.784, 15.86], [1.125, 5.681, 17.969], [1.885, 5.024, 16.19], [3.499, 2.668, 16.931], [7.967, 8.25, 12.851], [7.044, 5.906, 16.921], [1.816, 5.364, 12.596], [10.223, 4.243, 14.613], [9.832, 7.272, 21.832], [6.28, 1.453, 11.117], [1.926, 6.339, 20.253], [5.448, 1.704, 15.868], [8.586, 0.619, 19.409], [6.792, 5.907, 13.644], [9.816, 0.699, 21.705]]}, "structure_after_r2SCAN": {"cell_angstrom": [10.5, 10.5, 31.0], "elements": "O O Si O O O O O O O Si O O O Si Si O O Si Si O O Si Si O O Si O Si Si O Si Si Si Si Si O Si Si O Si O Si O O O O O Si O O O O O O Si O O O O O O O Si O O Si O O O O O O Hf Hf Hf O O O Hf O O O O O Hf O O O Hf Hf Hf O O O Hf O O O O O Hf O O O O O O O Hf O O O O Hf O Hf O O Hf Hf O O O Hf O O O O O Hf O Hf Hf Hf Hf O Hf O O O Hf O Hf O O Te O O O O O U O U U O O O Te U O U O O O O O O O O U O O", "tags": "101000101101001011110110100000111000111111111010111100001000001000010111221122212111221111121222212112122121221211111212211122222221111211122221111111111111111111111111111111", "positions_angstrom": [[8.396, 8.885, 10.288], [10.096, 2.97, 6.377], [1.033, 9.199, 11.332], [10.276, 7.886, 8.5], [8.275, 9.634, 7.857], [0.673, 5.413, 7.619], [7.93, 3.967, 10.725], [6.567, 9.819, 5.712], [1.176, 6.213, 10.024], [7.568, 2.477, 13.266], [7.968, 6.648, 6.726], [8.075, 0.066, 12.595], [10.433, 0.871, 7.921], [6.603, 4.826, 8.718], [8.802, 7.796, 11.431], [10.237, 1.318, 6.367], [4.288, 5.185, 13.19], [10.304, 1.648, 14.122], [7.81, 1.502, 11.941], [1.428, 4.984, 11.06], [8.426, 7.992, 5.87], [3.696, 1.887, 11.326], [5.48, 6.061, 12.593], [3.906, 7.888, 8.276], [4.88, 7.559, 12.315], [9.047, 0.356, 5.742], [1.273, 0.52, 8.752], [5.052, 3.951, 6.896], [8.095, 9.594, 6.244], [8.754, 8.41, 8.809], [5.853, 5.517, 11.11], [4.067, 8.573, 11.355], [3.129, 2.63, 10.016], [2.573, 0.771, 6.213], [4.541, 2.48, 7.347], [5.128, 10.182, 6.377], [5.695, 8.302, 17.359], [0.347, 0.169, 13.871], [8.221, 9.444, 13.745], [3.255, 3.843, 15.148], [7.162, 5.28, 10.221], [2.477, 8.552, 11.629], [4.967, 1.053, 11.825], [2.672, 4.121, 10.421], [2.426, 7.83, 14.347], [2.347, 10.496, 7.648], [4.098, 5.903, 19.737], [4.578, 6.407, 8.127], [9.38, 3.358, 10.369], [0.117, 4.022, 11.146], [8.29, 6.401, 10.769], [9.087, 1.863, 10.989], [7.896, 7.128, 8.295], [5.435, 1.147, 7.059], [3.135, 2.264, 6.551], [9.962, 4.317, 7.339], [1.69, 10.475, 14.768], [4.354, 2.448, 8.954], [2.32, 7.533, 8.037], [6.473, 6.124, 6.369], [8.878, 5.3, 6.616], [1.109, 0.936, 5.532], [4.246, 8.351, 9.773], [0.96, 6.769, 8.512], [9.624, 3.639, 8.786], [4.681, 8.892, 7.262], [5.628, 5.337, 7.52], [1.808, 1.864, 9.468], [3.78, 10.468, 5.453], [0.75, 10.43, 12.334], [5.069, 1.372, 13.416], [1.023, 9.864, 9.85], [5.238, 6.081, 23.384], [6.493, 2.579, 24.965], [2.704, 5.804, 14.231], [5.552, 2.553, 21.257], [7.961, 6.083, 23.57], [5.239, 2.58, 23.383], [5.201, 0.83, 25.34], [3.091, 0.705, 19.869], [5.199, 7.836, 25.339], [7.218, 9.403, 19.888], [4.534, 4.358, 17.435], [9.508, 10.212, 19.084], [-0.054, 4.332, 25.331], [9.078, 7.832, 23.858], [1.745, 2.156, 20.284], [9.245, 4.363, 21.685], [6.606, 7.706, 21.57], [5.937, 10.101, 16.359], [8.043, 7.669, 20.157], [6.495, 9.578, 24.965], [4.017, 7.779, 21.662], [2.714, 2.582, 23.579], [5.242, 9.577, 23.382], [9.076, 4.332, 23.857], [-0.053, 0.831, 25.332], [2.984, 7.35, 17.925], [7.963, 9.581, 23.571], [6.941, 2.667, 19.577], [1.89, 4.416, 18.319], [3.825, 7.834, 23.869], [9.407, 5.967, 19.606], [7.643, 7.83, 25.388], [2.388, 4.332, 25.391], [4.461, 9.553, 19.689], [5.2, 4.334, 25.34], [6.897, 0.47, 17.855], [7.64, 4.332, 25.384], [1.238, 9.58, 24.965], [4.089, 4.34, 21.783], [-0.054, 7.831, 25.332], [6.802, 6.098, 19.608], [6.622, 0.859, 21.29], [5.41, 6.032, 21.288], [1.89, 9.657, 19.939], [2.978, 8.044, 19.872], [-0.011, 6.076, 23.375], [3.387, 1.12, 17.835], [1.239, 6.079, 24.964], [6.495, 6.082, 24.965], [1.295, 4.389, 21.381], [4.094, 0.807, 21.679], [4.06, 9.755, 15.66], [9.076, 0.832, 23.859], [2.711, 9.584, 23.579], [2.387, 0.832, 25.394], [2.712, 6.083, 23.578], [-0.014, 2.58, 23.377], [7.642, 0.83, 25.386], [3.827, 0.832, 23.87], [9.482, 2.927, 19.547], [0.042, 2.621, 21.226], [8.037, 4.35, 19.981], [5.658, 9.583, 21.291], [3.828, 4.334, 23.868], [1.407, 2.413, 16.383], [2.857, 4.147, 20.156], [9.232, 1.668, 16.97], [-0.012, 9.577, 23.377], [7.959, 2.581, 23.571], [1.24, 2.581, 24.963], [2.386, 7.832, 25.392], [0.063, 6.035, 21.316], [4.201, 2.682, 19.776], [-0.0, 7.641, 17.618], [5.915, 2.84, 14.301], [7.597, 3.752, 15.428], [7.122, 9.63, 14.914], [8.892, 7.264, 15.354], [4.709, 9.998, 11.681], [10.406, 8.044, 11.579], [9.864, 2.888, 15.774], [9.725, 9.609, 14.347], [8.173, 5.633, 15.233], [4.978, 6.403, 17.464], [4.265, 6.438, 15.663], [9.554, 4.798, 16.978], [6.619, 4.335, 21.454], [2.367, 9.019, 15.776], [0.782, 6.031, 17.806], [1.499, 5.787, 15.94], [3.317, 2.766, 16.733], [8.108, 8.077, 12.859], [6.844, 5.936, 16.85], [1.69, 5.509, 12.56], [10.023, 4.289, 14.529], [9.319, 7.645, 21.664], [6.385, 1.468, 11.144], [1.445, 6.728, 20.088], [5.464, 1.792, 15.865], [8.182, 0.903, 19.424], [6.732, 5.899, 13.634], [9.299, 1.098, 21.51]]}, "run_times": ["melt and quench of 2 cells with the learned potential PET-MAD, 64 runs (174 atoms): 2,227 to 6,177 s each on 4 vCPUs (AMD EPYC, Intel Xeon).", "r²SCAN relaxation, 127 runs (174 atoms): 573 to 6,241 s each on 16 vCPUs (AMD EPYC, Intel Xeon).", "HSE06 single point, 4 runs (174 atoms): 844 to 1,177 s each on 16 vCPUs (AMD EPYC)."]}